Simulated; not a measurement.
{"formula": "Ta4AuC2As", "space_group": "P-6m2", "property": "relaxed structure and formation energy", "method": {"name": "r²SCAN", "program": "dft", "known_error": "On alloys and other crystals with few anions or none in our tests, it missed measured formation enthalpies by 0.05 eV per atom and volumes by 1.5% on average. Its competing phases and elements may have used any of our builds. Put on one zero, their energies agreed within 0.13 meV per atom in nine of ten, but about one magnetic run in fifty ended in another state."}, "notes": ["A learned potential took the relaxation's first steps, and DFT finished it. No distortion of lower symmetry was looked for, except any that an order of spins or orbitals brings, so the crystal may be unstable against one.", "The values with spin–orbit coupling rest on a further run, with no atom moved. All the others leave it out.", "The hull is built from a list of measured and predicted phases of these elements, in the same method. Most of those were relaxed by a learned potential and then loosely by DFT, which in a few left the potential's cell as it was.", "In our tests the cohesive energies of 22 transition metals missed by 0.4 eV per atom on average, and a compound carries its elements' errors in proportion.", "The states at the Fermi level are averaged over about 0.1 eV.", "A label such as Ta1 counts that element's sites, in the structure's order.", "Our list of phases has no other structure of this formula, so none was compared."], "values": {"formation_energy_eV_per_atom": -0.567, "energy_above_hull_meV_per_atom": 35, "cohesive_energy_eV_per_atom": 7.24, "band_gap_eV": 0.0, "states_at_fermi_level_per_eV_per_atom": 0.25, "unenhanced_sommerfeld_coefficient_mJ_per_K2_per_mol_of_atoms": 0.6, "density_g_per_cm3": 14.61, "volume_Å3_per_atom": 14.49, "magnetic_order": "none", "formation_energy_with_spin_orbit_eV_per_atom": -0.574, "band_gap_with_spin_orbit_eV": 0.0, "states_at_fermi_level_with_spin_orbit_per_eV_per_atom": 0.28, "dimensions_of_bonding": 3, "is_polar": false, "nearest_neighbours_Å": {"Ta–C": 2.18, "Ta–As": 2.64, "Ta–Au": 2.87}, "neighbours": {"Ta1": "3 C at 2.22 Å, 3 As at 2.64 Å and 9 Ta (3 at 2.96 and 6 at 3.26 Å) [TaC₃As₃ octahedron, angles 76 to 94°]", "Ta2": "3 C at 2.18 Å, 3 Au at 2.87 Å and 9 Ta (3 at 2.96 and 6 at 3.26 Å)", "Au": "6 Ta at 2.87 Å and 6 Au at 3.26 Å [anticuboctahedron]", "C": "6 Ta (3 at 2.18 and 3 at 2.22 Å)", "As": "6 Ta at 2.64 Å"}, "lowest_mixture_of_other_formulas": [{"formula": "Ta4C3", "space_group": "R-3m", "share_of_atoms": 0.438, "formation_energy_eV_per_atom": -0.715, "structure_is_from": "our own calculations"}, {"formula": "TaAs", "space_group": "I4_1md", "share_of_atoms": 0.25, "formation_energy_eV_per_atom": -0.636, "structure_is_from": "the Materials Project"}, {"formula": "Ta2C", "space_group": "P-3m1", "share_of_atoms": 0.188, "formation_energy_eV_per_atom": -0.698, "structure_is_from": "the Materials Project"}, {"formula": "Au", "share_of_atoms": 0.125}], "energy_above_that_mixture_meV_per_atom": 35}, "structure": {"cell": {"a": 3.256, "c": 12.62}, "sites": [["Ta", "2g", 0, 0, 0.3531], ["Ta", "2h", "1/3", "2/3", 0.1722], ["Au", "1a", 0, 0, 0], ["C", "2i", "2/3", "1/3", 0.2597], ["As", "1d", "1/3", "2/3", 0.5]], "relaxed_in": "r²SCAN", "before_relaxation": {"source": "a calculated one from the Open Quantum Materials Database", "space_group": "P-6m2", "cell": {"a": 3.266, "c": 12.752}, "sites": [["Ta", "2g", 0, 0, 0.3526], ["Ta", "2h", "1/3", "2/3", 0.1727], ["Au", "1a", 0, 0, 0], ["C", "2i", "2/3", "1/3", 0.2598], ["As", "1d", "1/3", "2/3", 0.5]]}}, "notes_on_the_results": {"notes": ["Through its 3 C and 3 As, Ta1 shares a face with 1 Ta, edges with 9 Ta, and corners with 9 Ta (Ta–C/As–Ta 138 to 178°). Through its 3 C, Ta2 shares edges with 3 Ta, and corners with 9 Ta (Ta–C–Ta 97 to 178°). That count leaves out Au.", "The formation energy is relative to bcc Ta, fcc Au, graphite and black As (not its usual form).", "No lower state came from starting with parallel spins.", "Its electrons could fill whole bands, but these overlap the next by at least 0.75 eV."]}, "run_times": {"relaxation_and_ground_state": ["The learned potential PET-MAD, first guess at the structure, which DFT may not use (8 atoms): 11 s on 4 vCPUs (AMD EPYC).", "r²SCAN single point, 5 runs (8 atoms): from 11 s (98 k-points, spin-polarised) to 21 s (900 k-points) on 4 vCPUs (AMD EPYC), summing to 74 s.", "r²SCAN relaxation (8 atoms, 432 k-points, 5 steps): 24 s on 4 vCPUs (AMD EPYC).", "r²SCAN single point with band energies (8 atoms, 576 k-points, bands at 184 k-points): 34 s on 4 vCPUs (AMD EPYC).", "r²SCAN single point with density of states (8 atoms, 243 k-points, 1,944-point k-mesh for the density of states): 24 s on 4 vCPUs (AMD EPYC).", "r²SCAN+SOC single point with density of states (8 atoms, 243 k-points, 1,944-point k-mesh for the density of states): 23 s on 16 vCPUs (AMD EPYC).", "Together these used 17 vCPU-minutes."]}}